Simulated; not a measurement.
{"series": "A film of polar (Pca2₁) ZrO₂, at the polar bulk's lattice, between Re(0001) electrodes", "what_changes": "the film's orientation", "about": "These values are gathered from the members' own records, and the series may have further members that aren't given here. A pair of members is compared in the methods that have both. The methods disagree on it if two put it in opposite orders, each by more than any stated margin, and it's otherwise too close to tell if one is within that margin. Signs are counted likewise. A percentage is null where the mean size is within the margin. Agreement between methods doesn't show that they're right.", "quantities": [{"quantity": "the electron barrier at the top electrode, with the polarisation pointing towards it, with HSE06's band edges, in eV", "methods_and_checks": ["Each is a shorted, periodic stack at 0 K, relaxed in r²SCAN+rVV10 in VASP from one domain, with interfaces that the learned potential PET-MAD proposed. The other methods are single points on that structure. The electrodes are strained onto the film, by amounts and in cells that can differ between members. An alloy is one ordered arrangement. A stack with an electrode of pure Fe, Co or Ni has collinear spin, and any other has no spin, even if it's magnetic. A barrier is the distance from the Fermi level to the film's band edge, extrapolated to its outermost cations along the straight line of the electrostatic potential at its middle's atoms, whose slope is the field. In a polar (001) fluorite that line is fitted with a tail from each face, which falls to 31% a plane, so its field is the one that the middle would have without the faces' distortions. The values with HSE06's edges are r²SCAN+rVV10's, moved by HSE06's shift of the edge in the film's bulk, so for one bulk their changes are r²SCAN+rVV10's own. These ideal interfaces miss our marks against measured ones, which are rough, oxidised and full of defects. Our 52 barriers with HSE06's edges are a mean of 0.6 eV (28%) off, counting three that we couldn't calculate as wholly wrong, and their changes between electrodes 0.47 eV (94%), with 71% of signs right. In GaN the Fermi level always came out too near the valence band, by up to 1.2 eV. In our own tests, HSE06 in the whole stack differed from its edges alone by a mean of 0.15 eV, and by up to 0.7 (25%). An electrode twice as thick moved two stacks' barriers by up to 0.07 eV (3%), and Quantum ESPRESSO matched VASP's PBEsol barriers to a mean of 0.01 eV (under 1%). Faces of nearly the same energy can have very different barriers, and the search can miss a lower one. Between HfO₂, Hf₀.₅Zr₀.₅O₂ and ZrO₂ on one electrode, beyond the usual shift between those films, 30% of the barriers differed by over 0.25 eV (14% of their mean), and the worst by 2.5 eV, which can reverse the change on switching. So such a difference may come from the face that was found, and not from the film or electrode."], "members": [{"member": "(001), 8 cation planes thick", "note": "Its cell has 27 Å², with an electrode strained by up to 6%.", "HSE06's edges on r²SCAN+rVV10's line-up": 2.71}, {"member": "(111), 6 cation planes thick", "note": "Its cell has 46 Å², with an electrode strained by up to 2%.", "HSE06's edges on r²SCAN+rVV10's line-up": 1.58}]}, {"quantity": "the electron barrier at the top electrode, with the polarisation pointing towards it, in eV", "methods_and_checks": ["Each is a shorted, periodic stack at 0 K, relaxed in r²SCAN+rVV10 in VASP from one domain, with interfaces that the learned potential PET-MAD proposed. The other methods are single points on that structure. The electrodes are strained onto the film, by amounts and in cells that can differ between members. An alloy is one ordered arrangement. A stack with an electrode of pure Fe, Co or Ni has collinear spin, and any other has no spin, even if it's magnetic. A barrier is the distance from the Fermi level to the film's band edge, extrapolated to its outermost cations along the straight line of the electrostatic potential at its middle's atoms, whose slope is the field. In a polar (001) fluorite that line is fitted with a tail from each face, which falls to 31% a plane, so its field is the one that the middle would have without the faces' distortions. These ideal interfaces miss our marks against measured ones, which are rough, oxidised and full of defects. Our 52 barriers with HSE06's edges are a mean of 0.6 eV (28%) off, counting three that we couldn't calculate as wholly wrong, and their changes between electrodes 0.47 eV (94%), with 71% of signs right. In GaN the Fermi level always came out too near the valence band, by up to 1.2 eV. In our own tests, HSE06 in the whole stack differed from its edges alone by a mean of 0.15 eV, and by up to 0.7 (25%). An electrode twice as thick moved two stacks' barriers by up to 0.07 eV (3%), and Quantum ESPRESSO matched VASP's PBEsol barriers to a mean of 0.01 eV (under 1%). Faces of nearly the same energy can have very different barriers, and the search can miss a lower one. Between HfO₂, Hf₀.₅Zr₀.₅O₂ and ZrO₂ on one electrode, beyond the usual shift between those films, 30% of the barriers differed by over 0.25 eV (14% of their mean), and the worst by 2.5 eV, which can reverse the change on switching. So such a difference may come from the face that was found, and not from the film or electrode."], "members": [{"member": "(001), 8 cation planes thick", "note": "Its cell has 27 Å², with an electrode strained by up to 6%.", "r²SCAN+rVV10": 2.3, "PBEsol": 2.01, "LDA": 1.96, "RPBE": 2.08, "TASK": 2.66}, {"member": "(111), 6 cation planes thick", "note": "Its cell has 46 Å², with an electrode strained by up to 2%.", "r²SCAN+rVV10": 1.18, "PBEsol": 0.99, "LDA": 0.95, "RPBE": 1.04, "TASK": 1.43}], "agreement": {"margin": 0.05, "all methods": {"on_each_member's_sign": {"agree": 2, "disagree": 0}, "on_each_pair's_order": {"agree": 1, "disagree": 0}}, "PBEsol against r²SCAN+rVV10": {"on_each_member's_sign": {"agree": 2, "disagree": 0}, "on_each_pair's_order": {"agree": 1, "disagree": 0}, "mean_difference": -0.24, "mean_absolute_difference_as_percent_of_the_mean_size": 13.8, "mean_absolute_difference_in_changes_between_members_as_percent_of_their_mean_size": 8.9}, "LDA against r²SCAN+rVV10": {"on_each_member's_sign": {"agree": 2, "disagree": 0}, "on_each_pair's_order": {"agree": 1, "disagree": 0}, "mean_difference": -0.285, "mean_absolute_difference_as_percent_of_the_mean_size": 16.4, "mean_absolute_difference_in_changes_between_members_as_percent_of_their_mean_size": 9.8}, "RPBE against r²SCAN+rVV10": {"on_each_member's_sign": {"agree": 2, "disagree": 0}, "on_each_pair's_order": {"agree": 1, "disagree": 0}, "mean_difference": -0.18, "mean_absolute_difference_as_percent_of_the_mean_size": 10.3, "mean_absolute_difference_in_changes_between_members_as_percent_of_their_mean_size": 7.1}, "TASK against r²SCAN+rVV10": {"on_each_member's_sign": {"agree": 2, "disagree": 0}, "on_each_pair's_order": {"agree": 1, "disagree": 0}, "mean_difference": 0.305, "mean_absolute_difference_as_percent_of_the_mean_size": 17.5, "mean_absolute_difference_in_changes_between_members_as_percent_of_their_mean_size": 9.8}}}, {"quantity": "the electron barrier at the top electrode, with the polarisation pointing away from it, with HSE06's band edges, in eV", "methods_and_checks": ["Each is a shorted, periodic stack at 0 K, relaxed in r²SCAN+rVV10 in VASP from one domain, with interfaces that the learned potential PET-MAD proposed. The other methods are single points on that structure. The electrodes are strained onto the film, by amounts and in cells that can differ between members. An alloy is one ordered arrangement. A stack with an electrode of pure Fe, Co or Ni has collinear spin, and any other has no spin, even if it's magnetic. A barrier is the distance from the Fermi level to the film's band edge, extrapolated to its outermost cations along the straight line of the electrostatic potential at its middle's atoms, whose slope is the field. In a polar (001) fluorite that line is fitted with a tail from each face, which falls to 31% a plane, so its field is the one that the middle would have without the faces' distortions. The values with HSE06's edges are r²SCAN+rVV10's, moved by HSE06's shift of the edge in the film's bulk, so for one bulk their changes are r²SCAN+rVV10's own. These ideal interfaces miss our marks against measured ones, which are rough, oxidised and full of defects. Our 52 barriers with HSE06's edges are a mean of 0.6 eV (28%) off, counting three that we couldn't calculate as wholly wrong, and their changes between electrodes 0.47 eV (94%), with 71% of signs right. In GaN the Fermi level always came out too near the valence band, by up to 1.2 eV. In our own tests, HSE06 in the whole stack differed from its edges alone by a mean of 0.15 eV, and by up to 0.7 (25%). An electrode twice as thick moved two stacks' barriers by up to 0.07 eV (3%), and Quantum ESPRESSO matched VASP's PBEsol barriers to a mean of 0.01 eV (under 1%). Faces of nearly the same energy can have very different barriers, and the search can miss a lower one. Between HfO₂, Hf₀.₅Zr₀.₅O₂ and ZrO₂ on one electrode, beyond the usual shift between those films, 30% of the barriers differed by over 0.25 eV (14% of their mean), and the worst by 2.5 eV, which can reverse the change on switching. So such a difference may come from the face that was found, and not from the film or electrode."], "members": [{"member": "(001), 8 cation planes thick", "note": "Its cell has 27 Å², with an electrode strained by up to 6%.", "HSE06's edges on r²SCAN+rVV10's line-up": 1.81}, {"member": "(111), 6 cation planes thick", "note": "Its cell has 46 Å², with an electrode strained by up to 2%.", "HSE06's edges on r²SCAN+rVV10's line-up": 1.8}]}, {"quantity": "the electron barrier at the top electrode, with the polarisation pointing away from it, in eV", "methods_and_checks": ["Each is a shorted, periodic stack at 0 K, relaxed in r²SCAN+rVV10 in VASP from one domain, with interfaces that the learned potential PET-MAD proposed. The other methods are single points on that structure. The electrodes are strained onto the film, by amounts and in cells that can differ between members. An alloy is one ordered arrangement. A stack with an electrode of pure Fe, Co or Ni has collinear spin, and any other has no spin, even if it's magnetic. A barrier is the distance from the Fermi level to the film's band edge, extrapolated to its outermost cations along the straight line of the electrostatic potential at its middle's atoms, whose slope is the field. In a polar (001) fluorite that line is fitted with a tail from each face, which falls to 31% a plane, so its field is the one that the middle would have without the faces' distortions. These ideal interfaces miss our marks against measured ones, which are rough, oxidised and full of defects. Our 52 barriers with HSE06's edges are a mean of 0.6 eV (28%) off, counting three that we couldn't calculate as wholly wrong, and their changes between electrodes 0.47 eV (94%), with 71% of signs right. In GaN the Fermi level always came out too near the valence band, by up to 1.2 eV. In our own tests, HSE06 in the whole stack differed from its edges alone by a mean of 0.15 eV, and by up to 0.7 (25%). An electrode twice as thick moved two stacks' barriers by up to 0.07 eV (3%), and Quantum ESPRESSO matched VASP's PBEsol barriers to a mean of 0.01 eV (under 1%). Faces of nearly the same energy can have very different barriers, and the search can miss a lower one. Between HfO₂, Hf₀.₅Zr₀.₅O₂ and ZrO₂ on one electrode, beyond the usual shift between those films, 30% of the barriers differed by over 0.25 eV (14% of their mean), and the worst by 2.5 eV, which can reverse the change on switching. So such a difference may come from the face that was found, and not from the film or electrode."], "members": [{"member": "(001), 8 cation planes thick", "note": "Its cell has 27 Å², with an electrode strained by up to 6%.", "r²SCAN+rVV10": 1.4, "PBEsol": 1.18, "LDA": 1.15, "RPBE": 1.22, "TASK": 1.68}, {"member": "(111), 6 cation planes thick", "note": "Its cell has 46 Å², with an electrode strained by up to 2%.", "r²SCAN+rVV10": 1.39, "PBEsol": 1.17, "LDA": 1.12, "RPBE": 1.22, "TASK": 1.69}], "agreement": {"margin": 0.05, "all methods": {"on_each_member's_sign": {"agree": 2, "disagree": 0}, "on_each_pair's_order": {"agree": 0, "disagree": 0, "too_close_to_tell": 1}}, "PBEsol against r²SCAN+rVV10": {"on_each_member's_sign": {"agree": 2, "disagree": 0}, "on_each_pair's_order": {"agree": 0, "disagree": 0, "too_close_to_tell": 1}, "mean_difference": -0.22, "mean_absolute_difference_as_percent_of_the_mean_size": 15.8, "mean_absolute_difference_in_changes_between_members_as_percent_of_their_mean_size": null}, "LDA against r²SCAN+rVV10": {"on_each_member's_sign": {"agree": 2, "disagree": 0}, "on_each_pair's_order": {"agree": 0, "disagree": 0, "too_close_to_tell": 1}, "mean_difference": -0.26, "mean_absolute_difference_as_percent_of_the_mean_size": 18.6, "mean_absolute_difference_in_changes_between_members_as_percent_of_their_mean_size": null}, "RPBE against r²SCAN+rVV10": {"on_each_member's_sign": {"agree": 2, "disagree": 0}, "on_each_pair's_order": {"agree": 0, "disagree": 0, "too_close_to_tell": 1}, "mean_difference": -0.175, "mean_absolute_difference_as_percent_of_the_mean_size": 12.5, "mean_absolute_difference_in_changes_between_members_as_percent_of_their_mean_size": null}, "TASK against r²SCAN+rVV10": {"on_each_member's_sign": {"agree": 2, "disagree": 0}, "on_each_pair's_order": {"agree": 0, "disagree": 0, "too_close_to_tell": 1}, "mean_difference": 0.29, "mean_absolute_difference_as_percent_of_the_mean_size": 20.8, "mean_absolute_difference_in_changes_between_members_as_percent_of_their_mean_size": null}}}, {"quantity": "the upward polarisation in the film's middle, as a share of the bulk's at the same strain, after relaxing from the upward state", "methods_and_checks": ["Each is a shorted, periodic stack at 0 K, relaxed in r²SCAN+rVV10 in VASP from one domain, with interfaces that the learned potential PET-MAD proposed. The other methods are single points on that structure. The electrodes are strained onto the film, by amounts and in cells that can differ between members. An alloy is one ordered arrangement. A stack with an electrode of pure Fe, Co or Ni has collinear spin, and any other has no spin, even if it's magnetic. The barriers' changes on switching also miss our mark. Eight are a mean of 0.7 eV (130%) from measured ones, which is worse than guessing no change. SrRuO₃'s screening length on BaTiO₃ is 2.1 and 3.4 times two measured ones. An electrode twice as thick moved two stacks' changes by 0.05 eV (14 and 10%). Faces of nearly the same energy can have very different barriers, and the search can miss a lower one. Between HfO₂, Hf₀.₅Zr₀.₅O₂ and ZrO₂ on one electrode, beyond the usual shift between those films, 30% of the barriers differed by over 0.25 eV (14% of their mean), and the worst by 2.5 eV, which can reverse the change on switching. So such a difference may come from the face that was found, and not from the film or electrode."], "members": [{"member": "(001), 8 cation planes thick", "note": "Its cell has 27 Å², with an electrode strained by up to 6%.", "r²SCAN+rVV10": 1.14}, {"member": "(111), 6 cation planes thick", "note": "Its cell has 46 Å², with an electrode strained by up to 2%.", "r²SCAN+rVV10": 0.94}]}, {"quantity": "the top electrode's electron barrier with the polarisation pointing away from it, less that with it pointing towards it, in eV", "methods_and_checks": ["Each is a shorted, periodic stack at 0 K, relaxed in r²SCAN+rVV10 in VASP from one domain, with interfaces that the learned potential PET-MAD proposed. The other methods are single points on that structure. The electrodes are strained onto the film, by amounts and in cells that can differ between members. An alloy is one ordered arrangement. A stack with an electrode of pure Fe, Co or Ni has collinear spin, and any other has no spin, even if it's magnetic. A barrier is the distance from the Fermi level to the film's band edge, extrapolated to its outermost cations along the straight line of the electrostatic potential at its middle's atoms, whose slope is the field. In a polar (001) fluorite that line is fitted with a tail from each face, which falls to 31% a plane, so its field is the one that the middle would have without the faces' distortions. A cubic electrode on a perovskite starts from one registry in both polarities, and otherwise each polarity has its own lowest interfaces. A change in their bonding can outweigh the imperfect screening, and reverse the sign. The barriers' changes on switching also miss our mark. Eight are a mean of 0.7 eV (130%) from measured ones, which is worse than guessing no change. SrRuO₃'s screening length on BaTiO₃ is 2.1 and 3.4 times two measured ones. An electrode twice as thick moved two stacks' changes by 0.05 eV (14 and 10%). Faces of nearly the same energy can have very different barriers, and the search can miss a lower one. Between HfO₂, Hf₀.₅Zr₀.₅O₂ and ZrO₂ on one electrode, beyond the usual shift between those films, 30% of the barriers differed by over 0.25 eV (14% of their mean), and the worst by 2.5 eV, which can reverse the change on switching. So such a difference may come from the face that was found, and not from the film or electrode."], "members": [{"member": "(001), 8 cation planes thick", "note": "Its cell has 27 Å², with an electrode strained by up to 6%.", "r²SCAN+rVV10": -0.9, "PBEsol": -0.83, "LDA": -0.81, "RPBE": -0.85, "TASK": -0.99}, {"member": "(111), 6 cation planes thick", "note": "Its cell has 46 Å², with an electrode strained by up to 2%.", "r²SCAN+rVV10": 0.22, "PBEsol": 0.18, "LDA": 0.17, "RPBE": 0.19, "TASK": 0.26}], "agreement": {"margin": 0.05, "all methods": {"on_each_member's_sign": {"agree": 2, "disagree": 0}, "on_each_pair's_order": {"agree": 1, "disagree": 0}}, "PBEsol against r²SCAN+rVV10": {"on_each_member's_sign": {"agree": 2, "disagree": 0}, "on_each_pair's_order": {"agree": 1, "disagree": 0}, "mean_difference": 0.015, "mean_absolute_difference_as_percent_of_the_mean_size": 9.8, "mean_absolute_difference_in_changes_between_members_as_percent_of_their_mean_size": 9.8}, "LDA against r²SCAN+rVV10": {"on_each_member's_sign": {"agree": 2, "disagree": 0}, "on_each_pair's_order": {"agree": 1, "disagree": 0}, "mean_difference": 0.02, "mean_absolute_difference_as_percent_of_the_mean_size": 12.5, "mean_absolute_difference_in_changes_between_members_as_percent_of_their_mean_size": 12.5}, "RPBE against r²SCAN+rVV10": {"on_each_member's_sign": {"agree": 2, "disagree": 0}, "on_each_pair's_order": {"agree": 1, "disagree": 0}, "mean_difference": 0.01, "mean_absolute_difference_as_percent_of_the_mean_size": 7.1, "mean_absolute_difference_in_changes_between_members_as_percent_of_their_mean_size": 7.1}, "TASK against r²SCAN+rVV10": {"on_each_member's_sign": {"agree": 2, "disagree": 0}, "on_each_pair's_order": {"agree": 1, "disagree": 0}, "mean_difference": -0.025, "mean_absolute_difference_as_percent_of_the_mean_size": 11.6, "mean_absolute_difference_in_changes_between_members_as_percent_of_their_mean_size": 11.6}}}, {"quantity": "the top electrode's effective screening length, in Å", "methods_and_checks": ["Each is a shorted, periodic stack at 0 K, relaxed in r²SCAN+rVV10 in VASP from one domain, with interfaces that the learned potential PET-MAD proposed. The other methods are single points on that structure. The electrodes are strained onto the film, by amounts and in cells that can differ between members. An alloy is one ordered arrangement. A stack with an electrode of pure Fe, Co or Ni has collinear spin, and any other has no spin, even if it's magnetic. A barrier is the distance from the Fermi level to the film's band edge, extrapolated to its outermost cations along the straight line of the electrostatic potential at its middle's atoms, whose slope is the field. In a polar (001) fluorite that line is fitted with a tail from each face, which falls to 31% a plane, so its field is the one that the middle would have without the faces' distortions. The effective screening length is ε₀ times the barrier's change on switching, over the displacement field's. A cubic electrode on a perovskite starts from one registry in both polarities, and otherwise each polarity has its own lowest interfaces. A change in their bonding can outweigh the imperfect screening, and reverse the sign. The barriers' changes on switching also miss our mark. Eight are a mean of 0.7 eV (130%) from measured ones, which is worse than guessing no change. SrRuO₃'s screening length on BaTiO₃ is 2.1 and 3.4 times two measured ones. An electrode twice as thick moved two stacks' changes by 0.05 eV (14 and 10%). Faces of nearly the same energy can have very different barriers, and the search can miss a lower one. Between HfO₂, Hf₀.₅Zr₀.₅O₂ and ZrO₂ on one electrode, beyond the usual shift between those films, 30% of the barriers differed by over 0.25 eV (14% of their mean), and the worst by 2.5 eV, which can reverse the change on switching. So such a difference may come from the face that was found, and not from the film or electrode."], "members": [{"member": "(001), 8 cation planes thick", "note": "Its cell has 27 Å², with an electrode strained by up to 6%.", "r²SCAN+rVV10": -0.062}, {"member": "(111), 6 cation planes thick", "note": "Its cell has 46 Å², with an electrode strained by up to 2%.", "r²SCAN+rVV10": 0.033}]}, {"quantity": "the field along the polarisation, in MV/cm", "methods_and_checks": ["Each is a shorted, periodic stack at 0 K, relaxed in r²SCAN+rVV10 in VASP from one domain, with interfaces that the learned potential PET-MAD proposed. The other methods are single points on that structure. The electrodes are strained onto the film, by amounts and in cells that can differ between members. An alloy is one ordered arrangement. A stack with an electrode of pure Fe, Co or Ni has collinear spin, and any other has no spin, even if it's magnetic. A barrier is the distance from the Fermi level to the film's band edge, extrapolated to its outermost cations along the straight line of the electrostatic potential at its middle's atoms, whose slope is the field. In a polar (001) fluorite that line is fitted with a tail from each face, which falls to 31% a plane, so its field is the one that the middle would have without the faces' distortions. A cubic electrode on a perovskite starts from one registry in both polarities, and otherwise each polarity has its own lowest interfaces. A change in their bonding can outweigh the imperfect screening, and reverse the sign. The barriers' changes on switching also miss our mark. Eight are a mean of 0.7 eV (130%) from measured ones, which is worse than guessing no change. SrRuO₃'s screening length on BaTiO₃ is 2.1 and 3.4 times two measured ones. An electrode twice as thick moved two stacks' changes by 0.05 eV (14 and 10%). Faces of nearly the same energy can have very different barriers, and the search can miss a lower one. Between HfO₂, Hf₀.₅Zr₀.₅O₂ and ZrO₂ on one electrode, beyond the usual shift between those films, 30% of the barriers differed by over 0.25 eV (14% of their mean), and the worst by 2.5 eV, which can reverse the change on switching. So such a difference may come from the face that was found, and not from the film or electrode."], "members": [{"member": "(001), 8 cation planes thick", "note": "Its cell has 27 Å², with an electrode strained by up to 6%.", "r²SCAN+rVV10": 5.09, "PBEsol": 4.71, "LDA": 4.57, "RPBE": 4.84, "TASK": 5.58}, {"member": "(111), 6 cation planes thick", "note": "Its cell has 46 Å², with an electrode strained by up to 2%.", "r²SCAN+rVV10": -1.46, "PBEsol": -1.23, "LDA": -1.17, "RPBE": -1.26, "TASK": -1.74}], "agreement": {"margin": 0.3, "all methods": {"on_each_member's_sign": {"agree": 2, "disagree": 0}, "on_each_pair's_order": {"agree": 1, "disagree": 0}}, "PBEsol against r²SCAN+rVV10": {"on_each_member's_sign": {"agree": 2, "disagree": 0}, "on_each_pair's_order": {"agree": 1, "disagree": 0}, "mean_difference": -0.075, "mean_absolute_difference_as_percent_of_the_mean_size": 9.3, "mean_absolute_difference_in_changes_between_members_as_percent_of_their_mean_size": 9.3}, "LDA against r²SCAN+rVV10": {"on_each_member's_sign": {"agree": 2, "disagree": 0}, "on_each_pair's_order": {"agree": 1, "disagree": 0}, "mean_difference": -0.115, "mean_absolute_difference_as_percent_of_the_mean_size": 12.4, "mean_absolute_difference_in_changes_between_members_as_percent_of_their_mean_size": 12.4}, "RPBE against r²SCAN+rVV10": {"on_each_member's_sign": {"agree": 2, "disagree": 0}, "on_each_pair's_order": {"agree": 1, "disagree": 0}, "mean_difference": -0.025, "mean_absolute_difference_as_percent_of_the_mean_size": 6.9, "mean_absolute_difference_in_changes_between_members_as_percent_of_their_mean_size": 6.9}, "TASK against r²SCAN+rVV10": {"on_each_member's_sign": {"agree": 2, "disagree": 0}, "on_each_pair's_order": {"agree": 1, "disagree": 0}, "mean_difference": 0.105, "mean_absolute_difference_as_percent_of_the_mean_size": 11.8, "mean_absolute_difference_in_changes_between_members_as_percent_of_their_mean_size": 11.8}}}]}